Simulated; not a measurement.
{"material": "amorphous C₆₁H₃₉ at 1.629 g/cm³", "nominal_atomic_percent": {"C": 61.0, "H": 39.0}, "how_its_cells_were_made": "Learned potentials (NEPs) cooled 6 melts of about 138 atoms (starting temperature 4000 K) at 8.8 to 140 K/ps, at the stated density. Of several coolings of each, the amorphous one of lowest energy was annealed by the learned potential PET-MAD. The amorphous ones were 6 from NEP89. VASP, in r²SCAN+rVV10 without spin, then relaxed each glass's atoms at 0 K. Springs hindered gas molecules from forming while it was hot. The density is an input. So fast a quench leaves far more dangling bonds than a real film has, and the composition may really crystallise or unmix.", "remarks": ["Some of these results are doubtful; see the notes after them."], "cells": 5, "density": {"method": "It's an input.", "g_per_cm3": 1.63}, "pressure": {"method": "The static pressure at that density, in r²SCAN+rVV10 by our DFT code.", "known_error": "It was within 1.5 GPa of VASP's in 19 films. It depends on the quench, and isn't a prediction of a deposited film's stress.", "gpa": 2.6}, "thermal_conductivity": {"method": "Calculated by the harmonic theory of Allen and Feldman, in r²SCAN+rVV10 without spin, by our plane-wave PAW DFT code. That relaxed each cell's atoms again at its volume, to 0.003 eV/Å, and found its force constants by perturbation theory, at 500 eV and the k-point (¼, ¼, ¼). They were interpolated to 4×4×4 wavevectors. The long-ranged forces of the Born charges are left out in every cell, and the levels there are smeared by 0.05 eV. A mode's diffusivity sums its couplings to the others by the heat flux, and we gave that sum's delta function a Gaussian's standard deviation of 2.5 meV, which is four spacings of the lower half of the modes. The modes have Bose–Einstein statistics, and the structure is frozen at every temperature. Anharmonicity, the long free paths of sound waves, any electrons' heat and a film's interfaces are left out.", "known_error": "It failed its check, and can read far too low. For 17 films of silicon nitride, silicon and carbon at room temperature, it gave a median 0.7 of the measured value, and 0.4 to 1.0 for eight in ten. It told them apart no better than one constant does. Hydrogenated silicon came out at a third of the measured value, and a bulk diamond-like carbon at under a tenth. Three carbon films read 0.8 to 1.5 at room temperature, and 0.4 to 0.9 at 100 K.", "numerical_tests": "In tests on ten networks' cells, more k-points moved the value at 300 K by 1% or less, and the Born charges' forces by up to 3%. Twice the atoms raised silicon's by 11%. VASP's force constants, with our own sum, agreed within about 1% in one cell.", "at_300_k_w_per_m_k": 0.863, "its_standard_error_over_the_cells": 0.05, "by_cell_at_300_k_w_per_m_k": {"1": 0.781, "2": 0.971, "3": 0.764, "4": 0.785, "5": 1.01}, "thermal_diffusivity_at_300_k_mm2_per_s": 0.52, "by_temperature_w_per_m_k": {"100 K": 0.314, "150 K": 0.481, "200 K": 0.629, "250 K": 0.756, "300 K": 0.863, "400 K": 1.02, "500 K": 1.14, "600 K": 1.21}, "notes_on_the_results": {"cautions": ["Cell 2: Its response to a field was very uneven, or off by over 10% by the program's estimate, so it was run again without the field."]}}, "minimum_thermal_conductivity": {"method": "Cahill and Pohl's formula, for comparison, with the speeds of sound from Voigt's averages of VASP's r²SCAN+rVV10 elastic constants. For those a learned potential proposed how the ions follow a strain.", "known_error": "For 17 films, the value at 300 K was a median 0.75 of the measured one, and 0.55 to 1.5 for eight in ten. It told them apart no better than one constant does.", "longitudinal_and_transverse_speeds_km_per_s": [7.75, 4.3], "at_300_k_w_per_m_k": 1.7, "at_high_temperature_w_per_m_k": 2.3}, "thermodynamics": {"method": "Our harmonic sums over the same r²SCAN+rVV10 modes of our DFT code, at constant volume.", "known_error": "They weren't checked against measurements. They leave out anharmonicity, expansion, the glass transition and the configurational entropy.", "heat_capacity_j_per_g_k": {"100 K": 0.273, "150 K": 0.455, "200 K": 0.64, "250 K": 0.83, "300 K": 1.02, "400 K": 1.37, "500 K": 1.67, "600 K": 1.91}, "vibrational_entropy_at_300_k_j_per_k_and_mole_of_atoms": 6.18, "zero_point_energy_mev_per_atom": 220.0}, "vibrations": {"method": "Our sums over the same harmonic r²SCAN+rVV10 modes and Allen–Feldman diffusivities of our DFT code, with the cells pooled. A participation ratio is 1 where all atoms share a mode's energy equally.", "known_error": "They weren't checked against measurements. In four cells of various glasses, VASP's wavenumbers agreed within about 5 cm⁻¹ (root mean square). So small a cell describes the lowest band poorly, and overstates a localised mode's participation ratio.", "columns": ["per cent of the modes", "their mean diffusivity in mm²/s", "per cent of the conductivity at 300 K", "their mean participation ratio at Γ"], "by_wavenumber_per_cm": {"0 to 200": [6.8, 0.759, 30.6, 0.26], "200 to 400": [10.1, 0.58, 30.2, 0.33], "400 to 600": [9.6, 0.559, 20.8, 0.36], "600 to 800": [10.2, 0.423, 11.4, 0.31], "800 to 1000": [11.1, 0.244, 4.3, 0.23], "1000 to 1200": [10.4, 0.173, 1.6, 0.21], "1200 to 1400": [14.5, 0.118, 0.8, 0.19], "1400 to 1600": [11.5, 0.079, 0.2, 0.13], "1600 to 1800": [2.7, 0.029, 0.0, 0.05], "2800 to 3000": [1.6, 0.001, 0.0, 0.01], "3000 to 3200": [9.5, 0.004, 0.0, 0.02], "3200 to 3400": [1.8, 0.001, 0.0, 0.01]}}, "notes_on_the_results": {"remarks": ["At this density 1 of the 6 melts ended with a large hole, or with no network that runs through the cell in all three directions, and is left out.", "The cells together hold free molecules, which a real film might lose: 1 C4H8, 1 CH4."]}, "run_times": ["r²SCAN+rVV10 relaxation, perturbation theory and Allen–Feldman sums in our DFT code, 5 runs (138 to 139 atoms): 686 to 814 s each on 16 vCPUs (AMD EPYC).", "r²SCAN+rVV10 relaxation, perturbation theory with a field and Allen–Feldman sums in our DFT code (139 atoms): 948 s on 16 vCPUs (AMD EPYC)."]}